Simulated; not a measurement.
{"formula": "Hg9(AsO4)4", "space_group": "R3c", "property": "orbital make-up of the electronic states", "method": {"name": "r²SCAN, with Löwdin's projections of the states", "program": "our DFT code", "known_error": "In our tests on 61 crystals, our DFT code and VASP agreed within 0.05 eV on a centre and 1 point on a share nine times in ten, but another choice of orbitals often changes a share by 10 to 60% of itself, and typically moves a centre by 0.1 eV, or by 0.3 for an early metal's d and 0.7 for a metal's p."}, "notes": ["Our DFT code projects the states on free atoms' orbitals, made orthogonal by Löwdin's method, and our own script averages over energy, so counts and shares are approximate.", "A shell's centre is the mean energy of the middle 80% of its filled states, over all its element's atoms, and its marks are the means around their 10% and 90% points. Its count includes its share of the bonds, so a formally empty shell has one too.", "What a shell has below the lowest energy that is counted, as in the 2s bands of N, O and F, is left out, so its count can be short.", "Energies are from the valence-band top, and states are counted down to −12 eV, or −17 for Hg 5d and As 4s. A shell may have gaps between its marks, so its centre is a mean and needn't be a level. Weight in a distant band can pull a mark far out, and the centre too.", "The shares of the highest filled and the lowest empty state are means over any states that are degenerate with them. Those within 0.3 eV can differ, since a flatter band nearby can outweigh that state.", "These states are calculated without spin–orbit coupling, which would split Hg 5d.", "The remaining notes are on the crystal's structure and ground state.", "The gap in r²SCAN is typically 20 to 30% too narrow, by our tests."], "caution": "Some of these results are doubtful; see the notes after them.", "structure": {"cell": {"a": 16.736, "c": 10.958}, "sites": [["Hg", "18b", 0.0314, 0.2089, 0], ["Hg", "18b", 0.0636, 0.4952, 0.4406], ["Hg", "18b", 0.1653, 0.0582, 0.7981], ["As", "6a", 0, 0, 0.0836], ["As", "18b", 0.0933, 0.4073, 0.1672], ["O", "6a", 0, 0, 0.4319], ["O", "18b", 0.0078, 0.0978, 0.1457], ["O", "18b", 0.0117, 0.2972, 0.1349], ["O", "18b", 0.0452, 0.4649, 0.235], ["O", "18b", 0.1409, 0.4669, 0.0377], ["O", "18b", 0.1722, 0.4033, 0.2626]], "relaxed_in": "r²SCAN", "starting_structure": "a calculated one from the Materials Project"}, "values": {"filled_shells": {"Hg 5d": {"electrons_per_atom": 9.9, "centre_eV": -5.27, "lower_mark_eV": -6.7, "upper_mark_eV": -3.4}, "As 4s": {"electrons_per_atom": 0.5, "centre_eV": -8.59, "lower_mark_eV": -8.9, "upper_mark_eV": -6.1}, "As 4p": {"electrons_per_atom": 1.2, "centre_eV": -4.6, "lower_mark_eV": -6.5, "upper_mark_eV": -2.5}, "O 2p": {"electrons_per_atom": 5.1, "centre_eV": -2.56, "lower_mark_eV": -6.3, "upper_mark_eV": -0.6}}, "shares_within_0.3_eV_of_the_valence_band_top_percent": {"O 2p": 61, "Hg 5d": 6, "As 4p": 1, "the rest": 32}, "shares_within_0.3_eV_of_the_conduction_band_bottom_percent": {"O 2p": 17, "As 4s": 4, "Hg 5d": 3, "As 4p": 2, "the rest": 74}, "shares_of_the_highest_filled_state_percent": {"O 2p": 59, "Hg 5d": 6, "As 4p": 1, "the rest": 34}, "shares_of_the_lowest_empty_state_percent": {"O 2p": 16, "As 4s": 4, "Hg 5d": 3, "As 4p": 2, "the rest": 75}}, "ground_state": {"method": "r²SCAN", "program": "our DFT code", "energy_above_hull_meV_per_atom": 1, "magnetic_order": "none"}, "notes_on_the_results": {"notes": ["The rest of the states lies in shells that aren't named, such as most elements' outer s, or in no orbital, as between the atoms. At the conduction-band bottom it is so large that the named shells are a poor description. Most metals' empty p shells aren't projected on, so their neighbours' counts and shares take in part of that weight."]}, "run_times": {"this_property": ["Our DFT code, r²SCAN single point with density of states (58 atoms, 3×3×3 k-mesh, 7×7×7 k-mesh for the density of states): 4.1 min on 16 vCPUs (AMD EPYC)."]}}